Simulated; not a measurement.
{"formula": "Ir2Zn5Ga", "space_group": "Immm", "property": "Bader charges", "method": {"name": "r²SCAN, with Bader's analysis of the density", "program": "our DFT code", "known_error": "In our tests on over 100 crystals, our DFT code's and VASP's mean charges of an element differed by 0.01 e in the median, and by about 0.3 e at most, in perchlorates, where our DFT code's match a calculation with all the electrons."}, "notes": ["Sites are numbered by element in the order of the structure's list, and are given only where an element's atoms differ by 0.05 e or more.", "A Bader charge is not an oxidation state: in a salt it's usually smaller, and in an alloy it also counts how the atoms share the space.", "Our own script averages the atoms' charges, and gives any maximum of the density on a bond between two like atoms of a non-metal or metalloid to those atoms.", "Electrons between the atoms, as in an electride, count as an atom's unless the density has a maximum there.", "The values leave out spin–orbit coupling."], "structure": {"cell": {"a": 4.102, "b": 7.728, "c": 7.859}, "sites": [["Ir", "4i", 0, 0, 0.3197], ["Zn", "2a", 0, 0, 0], ["Zn", "8l", 0, 0.3322, 0.3173], ["Ga", "2d", 0.5, 0, 0.5]], "relaxed_in": "r²SCAN", "starting_structure": "a calculated one from the Alexandria database"}, "values": {"mean_charges_e": {"Ir": -1.14, "Zn": 0.33, "Ga": 0.61}, "charges_of_unlike_sites_e": {"Zn1": 0.26, "Zn2": 0.35}, "mean_basin_volumes_Å3": {"Ir": 20.9, "Zn": 13.8, "Ga": 13.8}}, "ground_state": {"method": "r²SCAN", "program": "our DFT code", "energy_above_hull_meV_per_atom": 75, "magnetic_order": "none"}, "run_times": {"this_property": ["Our DFT code, r²SCAN single point with Bader charges (8 atoms, 768 k-points): 38 s on 4 vCPUs (AMD EPYC)."]}}